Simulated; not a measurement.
{"formula": "Ca2RhPt3Sn4", "space_group": "P-4m2", "property": "plasma frequency and Fermi velocity", "method": {"name": "r²SCAN", "program": "Our DFT code and BoltzTraP2 26.3.1", "known_error": "In our tests on 28 metals, its plasma frequencies missed the measured ones by 13% in the median and were mostly too high, most of all in the magnets Fe and FeSn, at 1.7 and 2.6 times the measured."}, "notes": ["BoltzTraP2 interpolated the bands from 594 irreducible k-points. The sums over the Fermi surface are at 300 K, without spin–orbit coupling. The plasma frequency is Drude's, unscreened. All electrons are taken to have one mean free path λ, which isn't calculated. Correlations that make electrons heavier are left out."], "values": {"plasma_frequency_eV": 4.06, "rms_fermi_velocity_1e5_m_per_s": 5.37, "resistivity_times_mean_free_path_1e-16_ohm_m2": 17.8, "lowest_plasma_frequency_eV": 2.07, "highest_plasma_frequency_eV": 4.75, "resistivity_times_mean_free_path_along_best_axis_1e-16_ohm_m2": 12.9, "resistivity_times_mean_free_path_along_worst_axis_1e-16_ohm_m2": 74.7}, "structure": {"cell": {"a": 4.416, "c": 11.196}, "sites": [["Ca", "2g", 0, 0.5, 0.2462], ["Rh", "1a", 0, 0, 0], ["Pt", "1b", 0.5, 0.5, 0], ["Pt", "2g", 0, 0.5, 0.637], ["Sn", "1c", 0.5, 0.5, 0.5], ["Sn", "1d", 0, 0, 0.5], ["Sn", "2g", 0, 0.5, 0.8701]], "relaxed_in": "r²SCAN", "starting_structure": "a calculated one from the Alexandria database"}, "ground_state": {"method": "r²SCAN", "program": "our DFT code", "energy_above_hull_meV_per_atom": 55, "magnetic_order": "none"}, "repeats": [{"of": "a sum over the Fermi surface", "report": ["Fermi surface at 300 K, on the structure that our DFT code relaxed, by BoltzTraP2 on VASP's bands in r²SCAN without spin–orbit coupling.", "The plasma frequency is 4.76 eV in the ab plane and 2.07 along c, with a root mean square of 4.06. The root-mean-square velocity is 5.37 × 10⁵ m/s. On its own k-mesh and at 300 K, this sum has 0.48 states per eV and atom at the Fermi level.", "With one mean free path for all electrons, the resistivity times that path is 12.8 × 10⁻¹⁶ Ω m² in the ab plane and 74.5 along c, with a harmonic mean of 17.7.", "Each run chooses its own uniform k-mesh, which here has 7,056 points, so part of any difference from another run may be the mesh's."], "run_times": {"this_calculation": ["BoltzTraP2, band interpolation and Boltzmann transport, 4 runs (10 atoms): from 4 s (7 bands, 50 irreducible k-points) to 7 s (8 bands, 594 irreducible k-points) on 4 vCPUs, summing to 24 s."]}}], "notes_on_the_results": {"notes": ["The plasma frequency is 4.75 eV in the ab plane and 2.07 along c, with a root mean square of 4.06. On their own k-mesh, these sums have 0.48 states per eV and atom at the Fermi level.", "The resistivity times λ is 12.9 × 10⁻¹⁶ Ω m² in the ab plane and 74.7 along c, with a harmonic mean of 17.8."]}, "run_times": {"this_property": ["Our DFT code, r²SCAN single point with band energies (10 atoms, 196 k-points, bands at 50 k-points): 25 s on 4 vCPUs (AMD EPYC).", "Our DFT code, r²SCAN single point with band energies, 6 runs (10 atoms, 196 k-points): from 12 s (bands at 105 k-points) to 34 s (bands at 320 k-points) on 16 vCPUs (AMD EPYC), summing to 2.5 min.", "BoltzTraP2, band interpolation and Boltzmann transport, 4 runs (10 atoms): from 3 s (7 bands, 50 irreducible k-points) to 7 s (8 bands, 594 irreducible k-points) on 4 vCPUs (AMD EPYC), summing to 20 s.", "Together these used 43 vCPU-minutes."]}}